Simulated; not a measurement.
{"formula": "SrCuGa3", "space_group": "I4mm", "property": "optical response and colour of a metal", "method": {"name": "r²SCAN", "program": "dft", "known_error": "In our tests on 21 metals, its reflectance near 633 nm missed the measured one by 4 percentage points in the median, but by 19 to 28 in copper, TiN and AuAl₂, and in an earlier test by 38 in VN."}, "notes": ["The spectrum is that of independent particles, without local fields or spin–orbit coupling. The free electrons' damping isn't calculated, but taken as 0.1 eV. The transitions between bands are smeared by 0.1 eV, and their lifetimes, which would smooth peaks and dips, are left out.", "A reflectance is a flat surface's at normal incidence, and the colour is that of its mirror reflection in daylight. They and ε are means over polarisations. The film is free-standing and has that mean ε, and the sunlight is AM1.5G. The sphere is far smaller than the wavelength, and a value for a range is a mean over photon energy. The dip is the lowest clear local minimum from 390 to 750 nm, and its place is only rough.", "r²SCAN puts the filled d bands of Cu too high, so any transitions from them begin too low, in a true metal by some tenths of an eV.", "The lowest plasmon is taken as the first energy at which ε₁ rises through zero with an ε₂ under 2, or under 5 if that zero is sharp. The strongest peak of energy loss can lie far higher. Over 8 eV ε₁ often grazes zero, so the plasmon can be many eV wide, and another zero could have counted. Its energy hasn't been tested against measurement."], "structure": {"cell": {"a": 4.254, "c": 10.81}, "sites": [["Sr", "2a", 0, 0, 0], ["Cu", "2a", 0, 0, 0.3776], ["Ga", "2a", 0, 0, 0.6074], ["Ga", "4b", 0, 0.5, 0.256]], "relaxed_in": "r²SCAN", "starting_structure": "a guess, made by putting other elements into a known structure and scaling its cell"}, "values": {"unscreened_plasma_energy_of_free_electrons_eV": 6.2, "least_unscreened_plasma_energy_over_polarisations_eV": 5.66, "polarisation_of_plasmon_and_onset": "across c", "lowest_plasmon_eV": 12.87, "interband_onset_eV": null, "reflectance_percent": {"450 nm": 53, "550 nm": 57, "633 nm": 65, "650 nm": 66}, "permittivity_at_633_nm": {"ε1": -15, "ε2": 18}, "dip_in_reflectance": {"wavelength_nm": 400, "reflectance_percent": 50}, "interband_ε2": {"0.5 eV": 26, "0.75 eV": 22, "1 eV": 23, "1.25 eV": 22, "1.5 eV": 26, "2 eV": 15, "3 eV": 12, "5 eV": 5.3}, "plasmonic_quality_−ε1/ε2_at_633_nm": 0.84, "colour_CIELAB": {"L*": 81, "a*": 3, "b*": 5, "C*": 6}, "sunlight_absorbed_by_an_opaque_piece_percent": 35, "daylight_through_a_10_nm_film_percent": 32, "width_of_hyperbolic_range_eV": 0.0, "absorption_of_a_small_sphere_in_water_um2_per_um3": {"400 to 700 nm": 18, "700 to 1350 nm": 5.3}, "mean_interband_ε2_from_800_to_2500_nm": 23}, "ground_state": {"method": "r²SCAN", "program": "dft", "energy_above_hull_meV_per_atom": 6, "magnetic_order": "none"}, "notes_on_the_results": {"notes": ["The free electrons' plasma energy is 6.20 eV (6.4 across c and 5.7 along c). The plasmon is given for light polarised across c, where the crystal conducts best. That polarisation's ε₁ first rises through zero at 1.42 eV, but with an ε₂ of 31 that is too damped to count as a plasmon. The lowest zero that is sharp, or has little loss, is the plasmon at 12.87 eV.", "Up to 8 eV, the mean ε₂ of the transitions between bands has local peaks of 30 at 1.6 eV and 14 at 3.4 eV. For light polarised across c, the ε₂ of the transitions between bands is already over 1 at 0.3 eV, the lowest energy that is looked at, so no onset is given. A clear window, in which it stays under 1 just above the plasmon, is looked for only where the plasmon lies under 5 eV.", "At 633 nm, by axis, ε is −22 + 23i across c and −2.3 + 6.7i along c. Depending on the polarisation, it reflects 76% across c and 44% along c, a contrast of 31 points by the unrounded values.", "The absorption of a small sphere of it in water has no strong, clear peak between 0.5 and 5 eV, but rises to 103 μm² per μm³ by 5 eV. The sphere's plasmon needs ε₁ near −3.5 and a small ε₂.", "From 2.05 eV to 3.28 eV, ε₁ is negative for one polarisation and positive for another, and that is the widest of several such stretches. But to count as hyperbolic it has to be larger in size than ε₂ in both, and no such range is 0.05 eV wide. Within that stretch it comes nearest at 2.28 eV, where ε is −11 + 12i across c and 5.4 + 8.7i along c."]}, "run_times": {"this_property": ["r²SCAN single point with independent-particle optics (5 atoms, 576 k-points, 69 bands, k·p interpolation between the k-points): 55 s on 4 vCPUs (Intel Xeon)."]}}